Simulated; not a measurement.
{"formula": "SrMg5In7", "space_group": "Imm2", "property": "Bader charges", "method": {"name": "r²SCAN, with Bader's analysis of the density", "program": "our DFT code", "known_error": "In our tests on over 100 crystals, our DFT code's and VASP's mean charges of an element differed by 0.01 e in the median, and by about 0.3 e at most, in perchlorates, where our DFT code's match a calculation with all the electrons."}, "notes": ["Sites are numbered by element in the order of the structure's list, and are given only where an element's atoms differ by 0.05 e or more.", "A Bader charge is not an oxidation state: in a salt it's usually smaller, and in an alloy it also counts how the atoms share the space.", "Our own script averages the atoms' charges, and gives any maximum of the density on a bond between two like atoms of a non-metal or metalloid to those atoms.", "Electrons between the atoms, as in an electride, count as an atom's unless the density has a maximum there."], "values": {"mean_charges_e": {"Sr": 1.34, "Mg": 1.39, "In": -1.18}, "charges_of_unlike_sites_e": {"Mg1": 1.32, "Mg2": 1.41, "In1": -0.8, "In2": -1.23, "In3": -0.88, "In4": -1.53, "In5": -1.15}, "mean_basin_volumes_Å3": {"Sr": 21.8, "Mg": 8.4, "In": 37.1}}, "structure": {"cell": {"a": 6.248, "b": 10.374, "c": 9.982}, "sites": [["Sr", "2a", 0, 0, 0], ["Mg", "2b", 0, 0.5, 0.2641], ["Mg", "8e", 0.2475, 0.2518, 0.7485], ["In", "2a", 0, 0, 0.3515], ["In", "2a", 0, 0, 0.653], ["In", "2b", 0, 0.5, 0.7288], ["In", "4d", 0, 0.301, 0.4941], ["In", "4d", 0, 0.3444, 0.0029]], "relaxed_in": "r²SCAN", "starting_structure": "a calculated one from the Alexandria database"}, "ground_state": {"method": "r²SCAN", "program": "our DFT code", "energy_above_hull_meV_per_atom": 38, "magnetic_order": "none"}, "run_times": {"this_property": ["Our DFT code, r²SCAN single point with Bader charges (13 atoms, 288 k-points): 13 s on 16 vCPUs (AMD EPYC)."]}}